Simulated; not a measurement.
{"property": "hyperfine couplings of a paramagnetic defect, as ESR and ENDOR would see them", "host": "4H-SiC", "formula": "SiC", "defect": "P on a site of C next to vanadium (V, which isn't a vacancy) on a site of Si", "symbol": "P_C–V_Si", "charge": 0, "spin_S": "1", "lies_on": "the quasi-cubic site of C and the quasi-cubic site of Si", "method": "Every coupling is calculated by DFT, and not measured, in the plane-wave PAW program VASP 6.6.1 (a patched build), with the tensors as in Szász, Hornos, Marsman and Gali (Phys. Rev. B 88, 075202). Each is under its method's name: the screened hybrid HSE06; DD-PBE0, an unscreened hybrid with a share of 1/ε∞ = 0.151 of exact exchange (with ε∞ from r²SCAN in our DFT code); the meta-GGA r²SCAN; or the GGA PBEsol. With less exact exchange a trapped carrier tends to spread further. The cell has 160 sites, on r²SCAN's lattice from our DFT code, with the Γ point alone, a cutoff of 400 eV and the PAW files C, P_GW, Si_GW and V_pv. The starting structure and the spin came from an earlier search over sites, shapes and spins, in r²SCAN and HSE06 in our DFT code. HSE06 relaxed it at that spin, aiming at forces under 0.05 eV/Å. Each method was then made self-consistent at that one structure and spin, from HSE06's orbitals. To show the one k-point's error, which is probably smaller in the hybrids, PBEsol was also run on a 2×2×2 Monkhorst–Pack mesh. The contact term includes VASP's perturbative term for the core's polarisation at C and V, which VASP finds with a GGA's potential in every method. It leaves out the frozen core's polarisation at P and Si. No zero-field splitting is given, since this method can't give one for spins on heavier atoms or on separate anions. The calculation is scalar-relativistic, with no spin–orbit coupling, and so has no g shift and no orbital term. It has no vibrations either. Nuclear spins, moments and abundances are from EasySpin's table, after Stone (IAEA INDC(NDS)-0658 and 0650). For V the quadrupole moment is from Stone's later table (INDC(NDS)-0833).", "lab_check": "For transition-metal guests' own nuclei, the method missed its check against 28 measured couplings: HSE06's median error in a coupling's size was 39%, with 8 within 30%. DD-PBE0's was 39%, r²SCAN's 51% and PBEsol's 48%. Even the 16 d³ and d⁵ ions of V to Fe, which have little orbital moment, were all too small in size in HSE06, by 30 to 57%. The 5 d⁷ and d⁸ ions of Co, Ni and Cu, whose orbital term is left out, were all too large, by 15 to 216%. For nuclei other than transition-metal guests' own, the method passed its check against 73 measured couplings of 45 centres: HSE06's median error in a coupling's size was 7%, with 65 within 30%. DD-PBE0's was 7%, r²SCAN's 10% and PBEsol's 19%. HSE06's median error in 16 measured quadrupole couplings' sizes was 8%, and 58 of 71 centres had the point group of their source's model. Signs weren't checked, and many of the measured values were read from abstracts or from others' tables. Another 8 measured centres have no finished calculation.", "known_error": "In tests in HSE06 on a few centres, the largest coupling of the atom with the most spin changed by up to 7% in a cell twice as large (5 centres, in SiC, AlN, Si₃N₄ and HfO₂), by up to 3% with a higher cutoff and finer grids (9 centres), and by under 1% when relaxed further (10). In the first two of those tests, weaker couplings changed by up to 11% and 6%. All of those were at the Γ point. For five more centres in smaller cells of InGaZnO₄, In₂O₃ and ZnO, three of them at a mean-value point, the higher cutoff and finer grids changed none by over 4%. In narrower gaps the spin reaches further, and the errors are larger: for Se⁺ in Si, in PBEsol, 512 sites on a mesh changed the nearest Si's coupling by about 20%, and a weaker one by over a factor of two. Each PAW file was tested on a few small radicals or free ions, against all-electron X2C in PySCF in the same functional, with the coupling's operator by our own code. Each isotope below has VASP's error in a for the worst test with s-like spin, and for the worst with pure p or d spin, whose a comes from polarisation alone, where there was such a test. Those errors are percentages of the all-electron HSE06 value, and a positive one lies on the side away from zero. With p or d spin, much of r²SCAN's and PBEsol's difference from HSE06 in a is this error in the core's treatment, so b and the atoms' spins compare the functionals more fairly. The field gradients weren't tested in that way. Quadrupole couplings of B, Zn, Ga, Ge and In may be somewhat off. Searching 61 defects again, with three times the random moves, found a lower state at 7 of their 183 stable charges (4%).", "definitions": "Couplings are for H = S·A·I, with the state's whole spin S, and include the sign of the isotope's magnetic moment. The isotropic part a is the contact term. The axial part b is half of the dipolar principal value of largest size, so an axial tensor has a + 2b along its axis and a − b across it. At g = 2, 28.0 MHz splits a line by 1 mT. Vzz is the electric field gradient's principal value of largest size, and η is |Vxx − Vyy|/|Vzz|. In the methods other than HSE06, b and Vzz are from the principal values whose axes lie nearest to HSE06's. An atom's spin is the net spin, in electrons, of all the space that is nearer to it than to any other atom, so a vacancy's is shared among its neighbours. The parts by angular momentum are those within its PAW sphere, which misses much of a diffuse orbital and can take in some of a neighbour's. Places are in Å from the defect's middle. They and the axes are in the Cartesian frame of the primitive cell below. A small v is a vacancy.", "notes": ["Spin lies in the d shell of V. Except in high-spin d⁵ and octahedral d³, the missing orbital term can change its couplings by up to a factor of three, or even their sign."], "structure_in_HSE06": {"in_words": "One P lies on a 4-fold site of C, with 3 Si at 2.15 to 2.16 Å and 1 V at 2.28 Å. One V lies 0.59 Å from a 4-fold site of Si, with 4 C at 1.99 to 2.47 Å and 1 P at 2.28 Å. Those two atoms are 2.28 Å apart.", "atoms_as_element_x_y_z_spin": ["P 0.00 0.00 1.14 0.02", "V 0.00 0.00 -1.14 1.77", "C 0.00 -1.99 -1.25 0.00", "C -1.72 0.99 -1.25 0.00", "C 1.73 1.00 -1.25 0.00", "Si 0.00 1.97 2.02 0.01", "Si 1.70 -0.98 2.02 0.01", "Si -1.71 -0.99 2.02 0.01", "C 0.00 0.00 -3.61 0.02"]}, "spin_on_all_atoms_by_element": {"HSE06": {"C": 0.08, "P": 0.02, "Si": 0.13, "V": 1.77}, "DD-PBE0": {"C": 0.12, "P": 0.03, "Si": 0.17, "V": 1.69}, "r²SCAN": {"C": 0.11, "P": 0.03, "Si": 0.18, "V": 1.68}, "PBEsol": {"C": 0.19, "P": 0.04, "Si": 0.24, "V": 1.52}, "PBEsol on the mesh": {"C": 0.2, "P": 0.04, "Si": 0.24, "V": 1.52}}, "isotopes": {"⁵¹V": {"I": "7/2", "γ/2π_MHz/T": 11.213, "Q_barn": -0.052, "natural_abundance_percent": 99.75, "tests_on_radicals": {"with pure d spin": {"all_electron_a_in_HSE06_MHz": -278, "VASP's_error_percent": {"HSE06": 1, "PBEsol": 5}}}}, "³¹P": {"I": "1/2", "γ/2π_MHz/T": 17.251, "natural_abundance_percent": 100.0, "tests_on_radicals": {"with s-like spin": {"all_electron_a_in_HSE06_MHz": 1159, "VASP's_error_percent": {"HSE06": 2, "r²SCAN": -4, "PBEsol": 3}}, "with pure p spin": {"all_electron_a_in_HSE06_MHz": 131, "VASP's_error_percent": {"HSE06": 14, "r²SCAN": -21, "PBEsol": 31}}, "VASP's_error_in_b_in_HSE06_percent": -1}}, "²⁹Si": {"I": "1/2", "γ/2π_MHz/T": -8.465, "natural_abundance_percent": 4.6832, "tests_on_radicals": {"with s-like spin": {"all_electron_a_in_HSE06_MHz": -416, "VASP's_error_percent": {"HSE06": 1, "r²SCAN": -5, "PBEsol": 2}}, "with pure p spin": {"all_electron_a_in_HSE06_MHz": -145, "VASP's_error_percent": {"HSE06": 3, "r²SCAN": -15, "PBEsol": 8}}, "VASP's_error_in_b_in_HSE06_percent": -1}}, "¹³C": {"I": "1/2", "γ/2π_MHz/T": 10.708, "natural_abundance_percent": 1.07, "tests_on_radicals": {"with s-like spin": {"all_electron_a_in_HSE06_MHz": 288, "VASP's_error_percent": {"HSE06": 1, "r²SCAN": 9, "PBEsol": 5}}, "with pure p spin": {"all_electron_a_in_HSE06_MHz": 83.2, "VASP's_error_percent": {"HSE06": 5, "r²SCAN": 40, "PBEsol": 19}}, "VASP's_error_in_b_in_HSE06_percent": 3}}}, "about_the_shells": "No symmetry was imposed on the runs. The approximate point group has those of the crystal's operations that keep the nearby atoms within 0.07 Å (0.2 Å in a flexible network, if its bonds match), and the main spins and their couplings within 15%, in HSE06 or on a mesh if one was run. Spins and tensors are averaged over it, since the supercell and its k-point often have less symmetry than the defect. Where they split like nuclei by more than that, the group found is too low. A shell is the nuclei of one element that lie about as far from the defect's middle and whose principal values match within about 5% of the largest, by symmetry or by chance. Its values are their mean, and its place, neighbours and axis are those of one of them. Only the defect's own atoms, those with the most spin and the most strongly coupled are given, and none that lies nearly as close to the defect's image in the next cell. The values are for one frozen structure, whose spin can be gathered on fewer atoms than ESR finds. A real centre that hops or tunnels between like distortions shows their average, and one on another of the host's sites may differ.", "approximate_point_group": "C3v", "shells": [{"nucleus": "⁵¹V", "count": 1, "role": "the defect's own and the one with the most spin in HSE06", "place_Å": "0.00 0.00 -1.14", "neighbours": "4 C at 1.99 to 2.47 Å and 1 P at 2.28 Å", "spin_on_each_atom": {"HSE06": 1.767, "DD-PBE0": 1.694, "r²SCAN": 1.675, "PBEsol": 1.521, "PBEsol on the mesh": 1.522}, "spin_in_its_sphere_in_HSE06": {"s": 0.014, "p": 0.008, "d": 1.691}, "isotropic_a_MHz": {"HSE06": -77.8, "DD-PBE0": -73.5, "PBEsol": -67.5, "PBEsol on the mesh": -67.6}, "core's_part_of_a_in_HSE06_MHz": -216, "axial_b_MHz": {"HSE06": 41.1, "DD-PBE0": 38.9, "r²SCAN": 36.2, "PBEsol": 33.6, "PBEsol on the mesh": 33.8}, "principal_values_in_HSE06_MHz": [-119, -119, 4.44], "axis_of_b_in_HSE06": "0.00 0.00 1.00", "quadrupole_coupling_eQVzz/h_MHz": {"HSE06": 1.66, "DD-PBE0": 0.99, "r²SCAN": 0.67, "PBEsol": -0.51, "PBEsol on the mesh": -0.46}, "η_in_HSE06": 0.0}, {"nucleus": "³¹P", "count": 1, "role": "the defect's own", "place_Å": "0.00 0.00 1.14", "from_the_nearest_atom_with_the_most_spin_Å": 2.28, "neighbours": "3 Si at 2.15 to 2.16 Å and 1 V at 2.28 Å", "spin_on_each_atom": {"HSE06": 0.018, "DD-PBE0": 0.027, "r²SCAN": 0.031, "PBEsol": 0.043, "PBEsol on the mesh": 0.042}, "spin_in_its_sphere_in_HSE06": {"s": -0.007, "p": -0.021, "d": 0.019}, "isotropic_a_MHz": {"HSE06": -73.6, "DD-PBE0": -69.2, "r²SCAN": -64.5, "PBEsol": -62.0, "PBEsol on the mesh": -62.2}, "axial_b_MHz": {"HSE06": -0.54, "DD-PBE0": -0.47, "r²SCAN": 0.1, "PBEsol": -0.68, "PBEsol on the mesh": -0.78}, "principal_values_in_HSE06_MHz": [-74.7, -73.1, -73.1], "axis_of_b_in_HSE06": "0.00 0.00 1.00"}, {"nucleus": "²⁹Si", "count": 3, "place_Å": "0.00 -1.86 -3.09", "from_the_nearest_atom_with_the_most_spin_Å": 2.69, "neighbours": "4 C at 1.84 to 1.93 Å", "spin_on_each_atom": {"HSE06": 0.018, "DD-PBE0": 0.021, "r²SCAN": 0.021, "PBEsol": 0.028, "PBEsol on the mesh": 0.028}, "spin_in_its_sphere_in_HSE06": {"s": 0.003, "d": 0.007}, "isotropic_a_MHz": {"HSE06": -15.1, "DD-PBE0": -16.0, "r²SCAN": -15.6, "PBEsol": -18.4, "PBEsol on the mesh": -17.3}, "axial_b_MHz": {"HSE06": -0.64, "DD-PBE0": -0.62, "r²SCAN": -0.69, "PBEsol": -0.56, "PBEsol on the mesh": -0.56}, "principal_values_in_HSE06_MHz": [-16.4, -14.8, -14.2], "axis_of_b_in_HSE06": "0.00 -0.17 0.99"}, {"nucleus": "¹³C", "count": 3, "place_Å": "0.00 -1.99 -1.25", "from_the_nearest_atom_with_the_most_spin_Å": 1.99, "neighbours": "3 Si at 1.84 Å and 1 V at 1.99 Å", "spin_on_each_atom": {"HSE06": 0.004, "DD-PBE0": 0.01, "r²SCAN": 0.007, "PBEsol": 0.021, "PBEsol on the mesh": 0.021}, "spin_in_its_sphere_in_HSE06": {"s": -0.003, "p": -0.013}, "isotropic_a_MHz": {"HSE06": -10.4, "DD-PBE0": -9.61, "r²SCAN": -8.44, "PBEsol": -8.32, "PBEsol on the mesh": -8.27}, "core's_part_of_a_in_HSE06_MHz": 1.13, "axial_b_MHz": {"HSE06": 1.47, "DD-PBE0": 1.53, "r²SCAN": 1.64, "PBEsol": 1.66, "PBEsol on the mesh": 1.68}, "principal_values_in_HSE06_MHz": [-12.6, -11.1, -7.46], "axis_of_b_in_HSE06": "0.00 -0.11 0.99"}, {"nucleus": "²⁹Si", "count": 3, "place_Å": "0.00 1.97 2.02", "from_the_nearest_atom_with_the_most_spin_Å": 3.72, "neighbours": "3 C at 1.86 to 1.88 Å and 1 P at 2.15 Å", "spin_on_each_atom": {"HSE06": 0.011, "DD-PBE0": 0.013, "r²SCAN": 0.015, "PBEsol": 0.017, "PBEsol on the mesh": 0.016}, "spin_in_its_sphere_in_HSE06": {"s": 0.002, "p": 0.005}, "isotropic_a_MHz": {"HSE06": -9.19, "DD-PBE0": -10.8, "r²SCAN": -12.8, "PBEsol": -13.8, "PBEsol on the mesh": -13.6}, "axial_b_MHz": {"HSE06": -0.97, "DD-PBE0": -1.02, "r²SCAN": -1.09, "PBEsol": -1.07, "PBEsol on the mesh": -1.06}, "principal_values_in_HSE06_MHz": [-11.1, -8.31, -8.14], "axis_of_b_in_HSE06": "0.00 0.89 0.45"}, {"nucleus": "²⁹Si", "count": 6, "place_Å": "-1.55 -2.70 -0.56", "from_the_nearest_atom_with_the_most_spin_Å": 3.17, "neighbours": "4 C at 1.84 to 1.90 Å", "spin_on_each_atom": {"HSE06": 0.005, "DD-PBE0": 0.006, "r²SCAN": 0.007, "PBEsol": 0.009, "PBEsol on the mesh": 0.009}, "spin_in_its_sphere_in_HSE06": {"s": 0.001, "p": 0.002}, "isotropic_a_MHz": {"HSE06": -6.27, "DD-PBE0": -6.6, "r²SCAN": -7.83, "PBEsol": -7.29, "PBEsol on the mesh": -7.03}, "axial_b_MHz": {"HSE06": -0.58, "DD-PBE0": -0.57, "r²SCAN": -0.59, "PBEsol": -0.54, "PBEsol on the mesh": -0.55}, "principal_values_in_HSE06_MHz": [-7.43, -5.94, -5.44], "axis_of_b_in_HSE06": "0.77 0.63 -0.01"}, {"nucleus": "¹³C", "count": 6, "place_Å": "-1.56 -2.68 -3.72", "from_the_nearest_atom_with_the_most_spin_Å": 4.03, "neighbours": "4 Si at 1.87 to 1.89 Å", "spin_on_each_atom": {"HSE06": 0.006, "DD-PBE0": 0.007, "r²SCAN": 0.007, "PBEsol": 0.009, "PBEsol on the mesh": 0.009}, "spin_in_its_sphere_in_HSE06": {"s": 0.001, "p": 0.003}, "isotropic_a_MHz": {"HSE06": 3.21, "DD-PBE0": 3.69, "r²SCAN": 4.29, "PBEsol": 5.11, "PBEsol on the mesh": 4.93}, "core's_part_of_a_in_HSE06_MHz": -0.24, "axial_b_MHz": {"HSE06": 0.49, "DD-PBE0": 0.5, "r²SCAN": 0.51, "PBEsol": 0.54, "PBEsol on the mesh": 0.54}, "principal_values_in_HSE06_MHz": [4.18, 2.8, 2.64], "axis_of_b_in_HSE06": "0.64 0.51 0.58"}, {"nucleus": "¹³C", "count": 1, "place_Å": "0.00 0.00 -3.61", "from_the_nearest_atom_with_the_most_spin_Å": 2.47, "neighbours": "4 Si at 1.93 to 1.94 Å and 1 V at 2.47 Å", "spin_on_each_atom": {"HSE06": 0.025, "DD-PBE0": 0.027, "r²SCAN": 0.029, "PBEsol": 0.033, "PBEsol on the mesh": 0.032}, "spin_in_its_sphere_in_HSE06": {"p": 0.008}, "isotropic_a_MHz": {"HSE06": -2.4, "DD-PBE0": -2.44, "r²SCAN": 0.02, "PBEsol": -2.66, "PBEsol on the mesh": -2.68}, "core's_part_of_a_in_HSE06_MHz": -1.05, "axial_b_MHz": {"HSE06": 0.16, "DD-PBE0": 0.09, "r²SCAN": 0.18, "PBEsol": -0.02, "PBEsol on the mesh": 0.0}, "principal_values_in_HSE06_MHz": [-2.57, -2.57, -2.08], "axis_of_b_in_HSE06": "0.00 0.00 1.00"}], "agreement_between_methods": {"about": "Each is against HSE06. The overlap is 1 − Σ|s − s′|/Σ(|s| + |s′|) over all atoms, and is 1 where their spins are the same. The counts and the mean are over the shells above that have a principal value of 5 MHz or more in HSE06, and the mean is of the changes' sizes, in the principal value whose axis lies nearest to that of HSE06's largest.", "DD-PBE0": {"overlap_of_the_atoms'_spins": 0.96, "shells_with_the_same_sign_of_a": "6 of 6", "same_strongest_shell": true, "mean_change_in_the_largest_principal_value_percent": 7}, "r²SCAN": {"overlap_of_the_atoms'_spins": 0.95, "shells_with_the_same_sign_of_a": "6 of 6", "same_strongest_shell": true, "mean_change_in_the_largest_principal_value_percent": 23}, "PBEsol": {"overlap_of_the_atoms'_spins": 0.88, "shells_with_the_same_sign_of_a": "6 of 6", "same_strongest_shell": true, "mean_change_in_the_largest_principal_value_percent": 20}}, "host_crystal": {"space_group": "P6_3mc", "primitive_cell_Å": ["3.0779 0.0000 0.0000", "-1.5390 2.6655 0.0000", "0.0000 0.0000 10.0772"], "supercell_matrix": [[0, 4, 0], [2, -1, -1], [-5, -2, 0]], "nearest_image_Å": 12.3}, "run_times": ["a rough start in PBEsol or PBEsol+U, an HSE06 relaxation, and the couplings in HSE06 and then in the three other methods, and in PBEsol on a mesh, in VASP (160 atoms): 5,061 s on 16 vCPUs (AMD EPYC)."]}